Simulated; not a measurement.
{"material": "amorphous In₅₁Sn₃₂Ga₁₇ oxide", "family": "amorphous oxide semiconductors", "design": {"base": "In", "second": "Sn", "second_percent": 32, "third": "Ga", "third_percent": 17, "fourth": null, "fourth_percent": 0}, "nominal_atomic_percent": {"Ga": 6.39, "In": 19.17, "O": 62.41, "Sn": 12.03}, "method": "The learned potential PET-MAD-S 1.6 cooled 6 melts of about 102 atoms (starting temperature 3600 to 4000 K) at 78 to 87 K/ps, with its pressure corrected to DFT's, to 45% of their starting temperature, and then to 300 K in a few ps. r²SCAN+rVV10 then relaxed each glass's atoms and volume at 0 K. Springs kept the hot anions from pairing. So fast a quench leaves more disorder than a real glass has, and the composition may really crystallise or unmix. VASP then calculated the cells in r²SCAN+rVV10 at one k-point, without spin. A cell counts as relaxed if no force is over 0.15 eV/Å. A learned potential proposes how the ions follow a strain or a field, and directions in which it slides are pinned. That can leave one cell's modulus a fifth too high. The moduli are Voigt's averages, an upper bound. Neighbours are counted within 1.32 times the cation's usual distance to its three nearest anions, and their means are over the cations. The mean bond length averages each kind of bond's median. The formation energy is from the elements' crystals and molecules, whose runs had their own cutoff and k-meshes, with no correction. The electrons' responses are plain r²SCAN's. ε∞ is from our DFT code, by perturbation theory on a 3×3×3 mesh, with the cells as VASP had relaxed them. The ions' part of κ is VASP's, with Born charges from a finite field at one k-point. The spectrum is VASP's, of independent electrons on a 3×3×3 mesh, with the empty bands raised by HSE06's shift. Tauc's line is fitted where α is 30,000 to 200,000 per cm, and no gap is given where it ends well below the cells' lowest transitions. The index is at 633 nm, from our DFT code's ε∞, with that spectrum's dispersion.", "check_against_measurements": {"summary": "Against measurements on dense films and bulk glasses of oxides and oxynitrides, this method's mean error, and its root-mean-square error in a change, were: density 1% low and 5% (45 cases); Young's modulus 18% low and 21% (29 cases); index 1% high and 3% (34 cases); dielectric constant κ 3% low and 37% (76 cases); Tauc gap 13% low and 23% (31 cases, and 1 with no value). Over amorphous materials of all sorts, they were 1% high and 2% for 50 bond lengths, and 1% high and 13% for 53 coordination numbers. No formation energy or thermal conductivity was compared. Those cases had ε∞ from VASP's finite field at one k-point, so the index and κ with our DFT code's ε∞ haven't been compared with measurements.", "properties": {"density": {"bar": "met", "least_change_taken_as_resolved": "12%"}, "Young's modulus": {"bar": "missed, with an error in a change of 21% (23% among films), against a bar of 11% and 64% for predicting no change", "least_change_taken_as_resolved": "26%"}, "refractive index": {"bar": "missed, with an error in a change of 4.1% among films, against a bar of 3.5% and 19% for predicting no change", "least_change_taken_as_resolved": "7%"}, "dielectric constant κ": {"bar": "missed, with an error in a change of 37% (45% among films), against a bar of 15% and 90% for predicting no change", "least_change_taken_as_resolved": "57%"}, "mean bond length": {"bar": "missed, with an error in a change of 2.7% among films, against a bar of 2% and 22% for predicting no change", "least_change_taken_as_resolved": "4%"}, "mean coordination number": {"bar": "missed, with an error in a change of 13% (15% among films), against a bar of 10% and 69% for predicting no change", "least_change_taken_as_resolved": "17%"}}}, "density_g_per_cm3": {"mean": 6.519, "standard_error": 0.032, "cells": 6}, "youngs_modulus_gpa": {"mean": 114.977, "standard_error": 1.392, "cells": 6}, "refractive_index": {"mean": 2.122, "standard_error": 0.011, "cells": 4}, "static_dielectric_constant": {"mean": 14.296, "standard_error": 0.401, "cells": 4}, "mean_coordination": {"mean": 5.559, "standard_error": 0.016, "cells": 6}, "mean_bond_length_angstrom": {"mean": 2.093, "standard_error": 0.003, "cells": 6}, "formation_energy_ev_per_atom": {"mean": -1.814, "standard_error": 0.005, "cells": 6}, "reuss_lower_bound_on_youngs_modulus_gpa": 104.722, "neighbours": {"Ga": {"O": {"number": 4.59, "median_distance_angstrom": 1.898}}, "In": {"O": {"number": 5.709, "median_distance_angstrom": 2.162}}, "O": {"Ga": {"number": 0.471, "median_distance_angstrom": 1.898}, "In": {"number": 1.758, "median_distance_angstrom": 2.162}, "Sn": {"number": 1.121, "median_distance_angstrom": 2.065}}, "Sn": {"O": {"number": 5.836, "median_distance_angstrom": 2.065}}}, "notes_on_the_results": {"remarks": ["HSE06's highest filled and lowest empty levels at Γ, which may be a defect's, lie 2.42, 2.33, 2.16, 1.95 eV apart in the cells. It puts the six levels on each side of the gap 1.09 eV further apart, on average, than r²SCAN does.", "No Tauc gap is given, since the fitted line ends below the cells' lowest transitions.", "The cells' own indices are 2.118, 2.097, 2.124, 2.149, and those cells' mean density is 6.511 g/cm³."]}, "run_times": ["r²SCAN response to a field in our DFT code, 4 runs (101 to 104 atoms): 29 to 36 s each on one H100."]}